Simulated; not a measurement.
{"material": "CuZn(110) on W₅Si₃(101) (W₅Si₃ structure)", "family": "metal films on silicides and a germanide", "design": {"metal": "CuZn(110)", "substrate": "W5Si3(101)"}, "interface": "CuZn(110) on W₅Si₃(101) (W₅Si₃ structure)", "metal_structure": "caesium chloride", "model": "A clean film on a clean face, at 0 K. It is strained to a common cell with at least six of its atoms to a layer, and never to a smaller one or a multiple of that, even where the two lattices match, so it usually meets the face at many different sites. The work of adhesion is the work to part them, or twice the metal's surface energy if that is less. The contact angle follows from it by the Young–Dupré equation.", "method": "r²SCAN+rVV10 with PAW at 450 eV, in the DFT code. The learned potential PET-MAD searched for the face's reconstruction and the film's placing, and DFT relaxed the lowest that it found, with the ceramic's lower half held and the film's outer layers rigid. There is no dipole correction. Each material's crystal and surface energy, and an insulator's band edges, were calculated once beforehand, and aren't among this design's timed runs.", "check_against_measurements": {"summary": "No measurement of wetting was found for these crystals, so the values are unchecked. On insulating oxides and halides, the same method's changes were 0.73 J/m² off, against 0.84 for predicting none.", "properties": {}}, "warnings": ["To fit the cell, the film is strained by over 7% in one direction, far more than a thick film would hold. The work to part is that strained film's, while the metal's surface energy, which sets the contact angle and caps the work of adhesion, is the unstrained one.", "The film is perfectly ordered, and none of its elements is let gather at a face. Its contact angle is only formal."], "work_of_adhesion_J_per_m2": 3.11, "work_to_part_J_per_m2": 3.11, "work_to_part_before_sides_relax_J_per_m2": 3.48, "work_to_part_by_PET_MAD_J_per_m2": 2.53, "given_back_as_sides_relax_J_per_m2": {"film": 0.19, "ceramic": 0.19}, "contact_angle_degrees": 23, "metal_surface_energy_J_per_m2": 1.61, "ceramic_surface_energy_mean_of_both_faces_J_per_m2": 2.68, "first_layer_above_highest_ceramic_atom_angstrom": 1.94, "first_layer_to_nearest_ceramic_atom": {"Cu–W": {"least_angstrom": 2.59, "mean_angstrom": 2.71, "film_atoms": 9, "film_atoms_near_the_least": 8, "near_means_within_angstrom": 0.35}, "Cu–Si": {"least_angstrom": 2.44, "mean_angstrom": 2.82, "film_atoms": 9, "film_atoms_near_the_least": 5, "near_means_within_angstrom": 0.35}, "Zn–W": {"least_angstrom": 2.61, "mean_angstrom": 2.76, "film_atoms": 9, "film_atoms_near_the_least": 8, "near_means_within_angstrom": 0.35}, "Zn–Si": {"least_angstrom": 2.53, "mean_angstrom": 2.91, "film_atoms": 9, "film_atoms_near_the_least": 6, "near_means_within_angstrom": 0.35}}, "in_the_top_angstrom_of_a_cell_of_the_bare_face": "4 W and 3 Si", "area_angstrom2": 103.6, "film_principal_strains": [0.0482, -0.0805], "angle_as_laid_between_film_shortest_in_plane_bond_and_face_shortest_repeat_degrees": 0.0, "k_mesh": [4, 2, 1], "crystals": ["W₅Si₃ is indexed in I4/mcm, with a = 9.601 Å, c = 4.930 Å, as DFT relaxed it. It started from the Materials Project's entry mp-31219, which PET-MAD relaxed first.", "CuZn is indexed in Pm-3m, with a = 2.906 Å, as DFT relaxed it. It started from the Crystallography Open Database's entry 9008814, which PET-MAD relaxed first."], "structure_relaxed_by_PET_MAD": {"cell_angstrom": [[7.222, 0.0, 0.0], [-1.683, 14.346, 0.0], [0.0, 0.0, 26.705]], "elements": ["W", "W", "Si", "Si", "W", "W", "Si", "Si", "W", "W", "W", "W", "Si", "Si", "W", "W", "W", "W", "Si", "Si", "W", "W", "Si", "Si", "W", "W", "W", "W", "Si", "Si", "W", "W", "W", "W", "Si", "Si", "W", "W", "Si", "Si", "W", "W", "W", "W", "Si", "Si", "W", "W", "W", "W", "Si", "Si", "W", "W", "Si", "Si", "W", "W", "W", "W", "Si", "Si", "W", "W", "Zn", "Zn", "Zn", "Zn", "Zn", "Zn", "Zn", "Zn", "Zn", "Cu", "Cu", "Cu", "Cu", "Cu", "Cu", "Cu", "Cu", "Cu", "Zn", "Zn", "Zn", "Zn", "Zn", "Zn", "Zn", "Zn", "Zn", "Cu", "Cu", "Cu", "Cu", "Cu", "Cu", "Cu", "Cu", "Cu", "Zn", "Zn", "Zn", "Zn", "Zn", "Zn", "Zn", "Zn", "Zn", "Cu", "Cu", "Cu", "Cu", "Cu", "Cu", "Cu", "Cu", "Cu", "Zn", "Zn", "Zn", "Zn", "Zn", "Zn", "Zn", "Zn", "Zn", "Cu", "Cu", "Cu", "Cu", "Cu", "Cu", "Cu", "Cu", "Cu"], "positions_angstrom": [[3.711, 0.291, 5.5], [2.869, 7.464, 5.5], [0.559, 3.776, 5.663], [-0.282, 10.949, 5.663], [6.443, 1.521, 5.99], [5.602, 8.694, 5.99], [4.192, 2.75, 5.598], [3.351, 9.923, 5.598], [0.414, 6.308, 5.789], [-0.427, 13.481, 5.789], [2.89, 4.861, 6.21], [2.048, 12.034, 6.21], [5.059, 6.233, 5.819], [4.217, 13.406, 5.819], [1.922, 1.857, 6.641], [1.081, 9.03, 6.641], [5.704, 4.172, 7.206], [4.862, 11.345, 7.206], [1.93, 6.823, 7.795], [1.088, 13.996, 7.795], [4.795, 1.151, 7.948], [3.953, 8.324, 7.948], [3.437, 3.334, 8.071], [2.595, 10.507, 8.071], [-0.639, 6.922, 8.001], [-1.481, 14.095, 8.001], [1.049, 4.452, 8.242], [0.208, 11.625, 8.242], [-0.186, 2.312, 8.461], [-1.028, 9.485, 8.461], [3.961, 5.775, 8.833], [3.12, 12.948, 8.833], [2.047, 1.667, 9.48], [1.211, 8.841, 9.48], [6.206, 5.138, 9.86], [5.367, 12.309, 9.862], [4.931, 2.969, 10.129], [4.09, 10.141, 10.122], [2.582, 4.098, 10.247], [1.738, 11.27, 10.248], [6.624, 0.513, 10.281], [5.788, 7.683, 10.292], [1.236, 6.298, 10.358], [0.382, 13.469, 10.359], [4.093, 0.637, 10.565], [3.264, 7.807, 10.574], [0.273, 3.284, 11.0], [-0.565, 10.446, 10.992], [4.124, 5.564, 11.604], [3.285, 12.75, 11.566], [1.065, 1.167, 12.175], [0.237, 8.331, 12.178], [3.136, 2.668, 12.241], [2.293, 9.837, 12.248], [1.759, 4.765, 12.591], [0.914, 11.928, 12.594], [5.68, 1.098, 12.639], [4.839, 8.292, 12.661], [-0.5, 5.9, 12.422], [-1.36, 13.084, 12.464], [5.521, 3.658, 12.738], [4.677, 10.839, 12.673], [3.235, 0.048, 12.892], [2.429, 7.213, 12.911], [5.118, 16.48, 14.945], [7.371, 17.864, 14.832], [4.469, 21.295, 14.802], [9.436, 19.489, 14.445], [6.764, 22.685, 15.045], [3.868, 26.067, 14.927], [8.947, 24.163, 14.812], [6.057, 27.451, 14.979], [10.199, 14.498, 15.097], [5.404, 14.145, 14.821], [7.654, 15.539, 15.012], [4.678, 18.871, 14.898], [9.846, 16.964, 14.734], [6.818, 20.244, 14.886], [4.193, 23.662, 14.995], [9.275, 21.792, 15.144], [6.455, 25.037, 14.776], [8.433, 26.517, 14.168], [6.613, 14.426, 17.041], [8.948, 16.073, 17.06], [6.035, 19.191, 17.022], [11.074, 17.683, 16.999], [8.186, 20.813, 17.062], [5.592, 23.996, 17.013], [10.561, 22.468, 17.093], [7.778, 25.637, 16.851], [9.881, 27.25, 16.932], [11.435, 15.281, 17.065], [6.476, 16.818, 16.999], [10.688, 20.07, 16.863], [8.643, 18.456, 16.901], [5.743, 21.57, 17.041], [10.263, 24.86, 17.021], [8.127, 23.242, 17.1], [5.25, 26.354, 17.041], [9.075, 13.638, 17.114], [5.03, 16.397, 19.15], [7.25, 17.991, 19.15], [4.469, 21.179, 19.15], [9.47, 19.585, 19.15], [6.689, 22.773, 19.15], [3.908, 25.961, 19.15], [8.91, 24.367, 19.15], [6.128, 27.555, 19.15], [10.032, 14.803, 19.15], [5.31, 14.006, 19.15], [7.53, 15.6, 19.15], [4.749, 18.788, 19.15], [9.751, 17.194, 19.15], [6.97, 20.382, 19.15], [4.188, 23.57, 19.15], [9.19, 21.976, 19.15], [6.408, 25.164, 19.15], [8.629, 26.758, 19.15], [6.42, 14.803, 21.205], [8.641, 16.397, 21.205], [5.859, 19.585, 21.205], [10.861, 17.991, 21.205], [8.08, 21.179, 21.205], [5.298, 24.367, 21.205], [10.3, 22.773, 21.205], [7.519, 25.961, 21.205], [9.739, 27.555, 21.205], [11.142, 15.6, 21.205], [6.14, 17.194, 21.205], [10.581, 20.382, 21.205], [8.36, 18.788, 21.205], [5.579, 21.976, 21.205], [10.02, 25.164, 21.205], [7.799, 23.57, 21.205], [5.018, 26.758, 21.205], [8.921, 14.006, 21.205]]}, "structure_relaxed_by_DFT": {"cell_angstrom": [[7.222, 0.0, 0.0], [-1.683, 14.346, 0.0], [0.0, 0.0, 26.705]], "elements": ["W", "W", "Si", "Si", "W", "W", "Si", "Si", "W", "W", "W", "W", "Si", "Si", "W", "W", "W", "W", "Si", "Si", "W", "W", "Si", "Si", "W", "W", "W", "W", "Si", "Si", "W", "W", "W", "W", "Si", "Si", "W", "W", "Si", "Si", "W", "W", "W", "W", "Si", "Si", "W", "W", "W", "W", "Si", "Si", "W", "W", "Si", "Si", "W", "W", "W", "W", "Si", "Si", "W", "W", "Zn", "Zn", "Zn", "Zn", "Zn", "Zn", "Zn", "Zn", "Zn", "Cu", "Cu", "Cu", "Cu", "Cu", "Cu", "Cu", "Cu", "Cu", "Zn", "Zn", "Zn", "Zn", "Zn", "Zn", "Zn", "Zn", "Zn", "Cu", "Cu", "Cu", "Cu", "Cu", "Cu", "Cu", "Cu", "Cu", "Zn", "Zn", "Zn", "Zn", "Zn", "Zn", "Zn", "Zn", "Zn", "Cu", "Cu", "Cu", "Cu", "Cu", "Cu", "Cu", "Cu", "Cu", "Zn", "Zn", "Zn", "Zn", "Zn", "Zn", "Zn", "Zn", "Zn", "Cu", "Cu", "Cu", "Cu", "Cu", "Cu", "Cu", "Cu", "Cu"], "positions_angstrom": [[3.711, 0.291, 5.5], [2.869, 7.464, 5.5], [0.559, 3.776, 5.663], [-0.282, 10.949, 5.663], [6.443, 1.521, 5.99], [5.602, 8.694, 5.99], [4.192, 2.75, 5.598], [3.351, 9.923, 5.598], [0.414, 6.308, 5.789], [-0.427, 13.481, 5.789], [2.89, 4.861, 6.21], [2.048, 12.034, 6.21], [5.059, 6.233, 5.819], [4.217, 13.406, 5.819], [1.922, 1.857, 6.641], [1.081, 9.03, 6.641], [5.704, 4.172, 7.206], [4.862, 11.345, 7.206], [1.93, 6.823, 7.795], [1.088, 13.996, 7.795], [4.795, 1.151, 7.948], [3.953, 8.324, 7.948], [3.437, 3.334, 8.071], [2.595, 10.507, 8.071], [-0.639, 6.922, 8.001], [-1.481, 14.095, 8.001], [1.049, 4.452, 8.242], [0.208, 11.625, 8.242], [-0.186, 2.312, 8.461], [-1.028, 9.485, 8.461], [3.961, 5.775, 8.833], [3.12, 12.948, 8.833], [2.05, 1.665, 9.485], [1.215, 8.837, 9.486], [6.211, 5.154, 9.866], [5.369, 12.328, 9.868], [4.957, 3.001, 10.13], [4.12, 10.169, 10.121], [2.585, 4.107, 10.263], [1.743, 11.277, 10.264], [6.651, 0.518, 10.324], [5.806, 7.684, 10.322], [1.259, 6.313, 10.337], [0.404, 13.482, 10.344], [4.111, 0.655, 10.536], [3.28, 7.826, 10.548], [0.292, 3.302, 11.045], [-0.55, 10.467, 11.025], [4.125, 5.587, 11.621], [3.288, 12.771, 11.588], [1.002, 1.191, 12.282], [0.201, 8.341, 12.218], [3.094, 2.667, 12.268], [2.276, 9.846, 12.286], [1.791, 4.768, 12.626], [0.942, 11.934, 12.619], [5.628, 1.118, 12.65], [4.81, 8.307, 12.66], [-0.467, 5.885, 12.416], [-1.326, 13.072, 12.435], [5.501, 3.684, 12.781], [4.674, 10.854, 12.725], [3.198, 0.053, 12.853], [2.391, 7.215, 12.873], [5.108, 16.534, 14.865], [7.349, 17.918, 14.849], [4.464, 21.346, 14.774], [9.407, 19.537, 14.478], [6.741, 22.743, 14.946], [3.868, 26.116, 14.914], [8.971, 24.232, 14.833], [6.028, 27.501, 14.932], [10.149, 14.567, 15.046], [5.376, 14.2, 14.75], [7.587, 15.595, 14.872], [4.676, 18.929, 14.88], [9.839, 17.052, 14.743], [6.794, 20.296, 14.839], [4.222, 23.72, 14.872], [9.264, 21.859, 15.076], [6.422, 25.085, 14.771], [8.414, 26.556, 14.209], [6.606, 14.443, 16.968], [8.907, 16.075, 16.974], [6.067, 19.214, 16.984], [11.092, 17.705, 16.95], [8.199, 20.831, 16.99], [5.572, 24.005, 16.951], [10.558, 22.494, 17.013], [7.783, 25.65, 16.825], [9.873, 27.277, 16.872], [11.408, 15.303, 16.995], [6.428, 16.822, 16.942], [10.704, 20.093, 16.845], [8.667, 18.464, 16.876], [5.757, 21.588, 16.97], [10.28, 24.888, 16.969], [8.102, 23.248, 17.033], [5.269, 26.371, 16.999], [9.073, 13.65, 17.054], [5.031, 16.394, 19.072], [7.252, 17.988, 19.072], [4.47, 21.176, 19.072], [9.472, 19.582, 19.072], [6.691, 22.77, 19.072], [3.909, 25.958, 19.072], [8.911, 24.364, 19.072], [6.13, 27.552, 19.072], [10.033, 14.8, 19.072], [5.312, 14.003, 19.072], [7.532, 15.597, 19.072], [4.751, 18.785, 19.072], [9.753, 17.191, 19.072], [6.971, 20.379, 19.072], [4.19, 23.567, 19.072], [9.192, 21.973, 19.072], [6.41, 25.161, 19.072], [8.631, 26.755, 19.072], [6.422, 14.8, 21.127], [8.642, 16.394, 21.127], [5.861, 19.582, 21.127], [10.863, 17.988, 21.127], [8.082, 21.176, 21.127], [5.3, 24.364, 21.127], [10.302, 22.77, 21.127], [7.52, 25.958, 21.127], [9.741, 27.552, 21.127], [11.143, 15.597, 21.127], [6.141, 17.191, 21.127], [10.582, 20.379, 21.127], [8.362, 18.785, 21.127], [5.58, 21.973, 21.127], [10.021, 25.161, 21.127], [7.801, 23.567, 21.127], [5.02, 26.755, 21.127], [8.923, 14.002, 21.127]]}, "run_times": ["search of a film's placings with PET-MAD (136 atoms): 181 s on 16 vCPUs (AMD EPYC).", "r²SCAN+rVV10 relaxation of a slab, 5 runs (64 to 136 atoms): 71 to 604 s each on 16 vCPUs (AMD EPYC)."]}